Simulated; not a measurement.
{"material": "amorphous Si₇₃Al₁₅Na₁₂ oxide", "nominal_atomic_percent": {"Al": 5.46, "Na": 4.37, "O": 63.57, "Si": 26.59}, "how_its_cells_were_made": "The learned potential PET-MAD-S 1.6 cooled 6 melts of about 102 atoms (starting temperature 4200 to 4500 K) at 92 to 99 K/ps, with its pressure corrected to DFT's, to 45% of their starting temperature, and then to 300 K in a few ps. VASP, in r²SCAN+rVV10 without spin, then relaxed each glass's atoms and volume at 0 K. Springs kept the hot anions from pairing. So fast a quench leaves more disorder than a real glass has, and the composition may really crystallise or unmix.", "cells": 6, "density": {"method": "The volume that VASP's r²SCAN+rVV10 gave after the learned potential's quench.", "known_error": "It was 4% from the measured density (root mean square) in 45 oxide glasses and dense films.", "caution": "Some of these results are doubtful; see the notes after them.", "g_per_cm3": 2.24, "notes_on_the_results": {"caution": ["In cells 3 and 5, 9.8 to 11% of the volume lies over 2.2 Å from any atom, where another cell of this glass has 3%. Such holes can put the density, the conductivity and the dielectric constants far under a dense film's."]}}, "thermal_conductivity": {"method": "Calculated by the harmonic theory of Allen and Feldman, in r²SCAN+rVV10 without spin, by our plane-wave PAW DFT code. That relaxed each cell's atoms again at its volume, to 0.003 eV/Å, and found its force constants by perturbation theory, at 500 eV and Γ. They were interpolated to 4×4×4 wavevectors, with the long-ranged forces of the Born charges. A mode's diffusivity sums its couplings to the others by the heat flux, and we gave that sum's delta function a Gaussian's standard deviation of 1.4 meV, which is four spacings of the lower half of the modes. The modes have Bose–Einstein statistics, and the structure is frozen at every temperature. Anharmonicity, the long free paths of sound waves, any electrons' heat and a film's interfaces are left out.", "known_error": "It usually reads low, and it failed its check on films. For about 55 bulk oxide glasses at room temperature, it gave a median 0.8 of the measured value, and 0.65 to 1.1 for eight in ten. About a quarter of those were measured as diffusivities, which we multiplied by our own heat capacities. For 19 oxide and nitride films the median was 0.8 too, but that range was 0.5 to 1.6, and it predicted the changes between one laboratory's films no better than assuming none. In–Zn and In–Ga–Zn oxides read 0.45 to 0.75, and no oxide of Hf or Zr could be checked. Other temperatures are nearly unchecked, and the cold values can be much lower still, as Si₃N₄'s was at 100 K.", "numerical_tests": "In tests on three to fourteen oxide cells each, other k-points, a higher cutoff or HSE06 moved the value at 300 K by under 2%. Twice the atoms moved Al₂O₃'s by 2%, and SiO₂'s by −1 ± 8%. VASP's force constants, with our own sum, agreed within 3% in two cells.", "at_300_k_w_per_m_k": 0.89, "its_standard_error_over_the_cells": 0.04, "by_cell_at_300_k_w_per_m_k": {"1": 0.848, "2": 1.02, "3": 0.806, "4": 1.01, "5": 0.783, "6": 0.881}, "thermal_diffusivity_at_300_k_mm2_per_s": 0.519, "by_temperature_w_per_m_k": {"100 K": 0.449, "150 K": 0.621, "200 K": 0.74, "250 K": 0.826, "300 K": 0.89, "400 K": 0.979, "500 K": 1.04, "600 K": 1.07}}, "minimum_thermal_conductivity": {"method": "Cahill and Pohl's formula, for comparison, with the speeds of sound from Voigt's averages of VASP's r²SCAN+rVV10 elastic constants. For those a learned potential proposed how the ions follow a strain.", "known_error": "For about 75 oxides and nitrides, the value at 300 K was a median 1.0 times the measured one, and 0.7 to 1.6 for eight in ten. Such cells' Young's moduli average about a fifth under the measured ones, so the speeds are probably a tenth low.", "longitudinal_and_transverse_speeds_km_per_s": [5.72, 3.41], "at_300_k_w_per_m_k": 1.0, "at_high_temperature_w_per_m_k": 1.2}, "thermodynamics": {"method": "Our harmonic sums over the same r²SCAN+rVV10 modes of our DFT code, at constant volume.", "known_error": "They weren't checked against measurements. They leave out anharmonicity, expansion, the glass transition and the configurational entropy.", "heat_capacity_j_per_g_k": {"100 K": 0.29, "150 K": 0.443, "200 K": 0.569, "250 K": 0.675, "300 K": 0.763, "400 K": 0.896, "500 K": 0.987, "600 K": 1.05}, "vibrational_entropy_at_300_k_j_per_k_and_mole_of_atoms": 15.3, "zero_point_energy_mev_per_atom": 98.9}, "vibrations": {"method": "Our sums over the same harmonic r²SCAN+rVV10 modes and Allen–Feldman diffusivities of our DFT code, with the cells pooled. A participation ratio is 1 where all atoms share a mode's energy equally.", "known_error": "They weren't checked against measurements. In four cells of various glasses, VASP's wavenumbers agreed within about 5 cm⁻¹ (root mean square). So small a cell describes the lowest band poorly, and overstates a localised mode's participation ratio.", "columns": ["per cent of the modes", "their mean diffusivity in mm²/s", "per cent of the conductivity at 300 K", "their mean participation ratio at Γ", "per cent of the infrared intensity at Γ, by the Born charges of every cell"], "by_wavenumber_per_cm": {"0 to 100": [7.1, 0.834, 18.5, 0.32, 0.4], "100 to 200": [13.0, 0.723, 28.3, 0.39, 0.9], "200 to 300": [12.3, 0.587, 20.2, 0.47, 1.3], "300 to 400": [12.8, 0.454, 14.5, 0.48, 4.2], "400 to 500": [11.3, 0.326, 8.0, 0.44, 10.6], "500 to 600": [5.3, 0.297, 2.9, 0.4, 3.0], "600 to 700": [5.3, 0.382, 3.0, 0.34, 4.2], "700 to 800": [7.7, 0.27, 2.4, 0.3, 5.9], "800 to 900": [4.4, 0.128, 0.5, 0.19, 4.0], "900 to 1000": [4.2, 0.077, 0.2, 0.09, 17.8], "1000 to 1100": [7.9, 0.19, 0.8, 0.19, 33.1], "1100 to 1200": [6.7, 0.266, 0.7, 0.19, 12.0], "1200 to 1300": [1.8, 0.192, 0.1, 0.08, 2.8]}}, "dielectric_response": {"method": "Perturbation theory in r²SCAN+rVV10 by our DFT code, on a shifted 2×2×2 mesh, with the ions' part from the harmonic modes at Γ. One soft mode can dominate that part in a cell, so these are medians over every cell.", "known_error": "These weren't themselves checked against measurements. In 356 oxide cells both constants were a median 2% above those of a method in VASP, whose static constant erred by about 25% against measured oxides. That one was 1.6 to 1.8 times too high for five of nine films with much La or Zr, and only 0.4 to 0.6 of the four highest measured constants, those of Nb₂O₅, SrTa₂O₆, LaLuO₃ and a bismuth borate.", "electronic_dielectric_constant": 2.15, "static_dielectric_constant": 4.87, "mean_born_charges_e": {"Al": 2.6, "Na": 1.1, "O": -1.6, "Si": 3.11}}, "run_times": ["r²SCAN+rVV10 relaxation, perturbation theory with a field and Allen–Feldman sums in our DFT code, 6 runs (101 to 102 atoms): 404 to 800 s each on 16 vCPUs (AMD EPYC)."]}